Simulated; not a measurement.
{"formula": "TmAgSn", "space_group": "P6_3mc", "property": "Seebeck coefficient against doping and temperature", "of": {"carriers": "electrons"}, "method": {"name": "Boltzmann equation at a constant relaxation time, on HSE06's bands without spin–orbit coupling, as our own script fitted them to its levels and r²SCAN's", "program": "Our DFT code and BoltzTraP2 26.3.1", "known_error": "In our tests on five undoped semimetals at 300 K, it had the wrong sign in two, and missed the measured coefficients by 8 to 79 μV/K, while it gave another, Fe₂VAl, a false gap of about 1 eV. In later tests with our DFT code on ScAs and WSi₂, whose bands overlap by over 1 eV, it had the right signs, and missed their small coefficients by up to 7 μV/K. Our only test on a doped crystal whose bands overlap by over 0.1 eV in r²SCAN was Cu₃SbSe₄, which is really a semiconductor, and there it missed measured coefficients by up to 370 μV/K. Those tests were with spin–orbit coupling."}, "notes": ["Each mass is that of one parabolic band with as many electrons and the same conductivity or Seebeck coefficient. Those are of the electrons alone, and count the undoped crystal's own among them.", "The values without an axis are for grains of all orientations side by side.", "While one sign of carrier conducts, the coefficient depends on how the relaxation time changes with energy, and not on its length. The second set of values has scattering in proportion to the density of states, which in doped crystals missed measurements by more, nearly always falling short, and sometimes had the wrong sign. Among undoped semimetals it had the measured sign in CoSi, NbP, NbAs, TaAs and ScAs, but on r²SCAN's bands not in Fe₂VAl.", "Doping only moves the Fermi level in the static crystal's bands, which is crude at 10²¹ per cm³. Phonon drag and polarons are left out, and whether the crystal can be so doped or so heated isn't calculated.", "The remaining notes are on the crystal's structure and ground state.", "Tm is calculated as trivalent, with its 4f electrons held in the core, so their moment and levels are left out. Its PAW file is pslibrary's, regenerated with an added f projector that was set by agreement with VASP.", "The ground state's values with spin–orbit coupling are our DFT code's without it, plus the changes that VASP finds in r²SCAN, since our DFT code can't add it with our PAW files that hold 4f electrons in the core."], "caution": "Some of these results are doubtful; see the notes after them.", "structure": {"cell": {"a": 4.663, "c": 7.334}, "sites": [["Tm", "2a", 0, 0, 0], ["Ag", "2b", "1/3", "2/3", 0.1782], ["Sn", "2b", "1/3", "2/3", 0.7788]], "relaxed_in": "r²SCAN", "starting_structure": "a calculated one from the Materials Project"}, "values": {"net_doping_per_cm3": [1e+18, 1e+19, 1e+20, 1e+21], "seebeck_coefficient_microvolt_per_K": {"300 K": [-11, -11, -11, -11], "600 K": [-21, -21, -21, -21], "900 K": [-28, -28, -29, -31]}, "seebeck_coefficient_with_scattering_by_density_of_states_microvolt_per_K": {"300 K": [4, 4, 4, 5], "600 K": [8, 8, 8, 11], "900 K": [10, 10, 11, 15]}, "seebeck_coefficient_by_axis_microvolt_per_K": {"a": {"300 K": [-11, -11, -11, -10], "600 K": [-22, -22, -21, -19], "900 K": [-29, -29, -29, -28]}, "c": {"300 K": [-10, -10, -10, -15], "600 K": [-18, -18, -20, -30], "900 K": [-23, -24, -27, -45]}}, "conductivity_over_relaxation_time_1e18_per_ohm_m_s": {"300 K": [98, 99, 100, 130], "600 K": [98, 99, 100, 130], "900 K": [99, 99, 100, 130]}, "conductivity_over_relaxation_time_by_axis_1e18_per_ohm_m_s": {"a": {"300 K": [120, 120, 130, 160], "600 K": [120, 120, 130, 160], "900 K": [120, 120, 130, 160]}, "c": {"300 K": [47, 47, 48, 64], "600 K": [47, 47, 49, 64], "900 K": [49, 49, 50, 65]}}, "undoped_seebeck_coefficient_microvolt_per_K": {"300 K": -11, "600 K": -21, "900 K": -28}, "undoped_seebeck_coefficient_with_scattering_by_density_of_states_microvolt_per_K": {"300 K": 4, "600 K": 8, "900 K": 10}, "undoped_seebeck_coefficient_by_axis_microvolt_per_K": {"a": {"300 K": -11, "600 K": -22, "900 K": -29}, "c": {"300 K": -10, "600 K": -18, "900 K": -23}}, "undoped_conductivity_over_relaxation_time_1e18_per_ohm_m_s": {"300 K": 98, "600 K": 98, "900 K": 99}, "undoped_conductivity_over_relaxation_time_by_axis_1e18_per_ohm_m_s": {"a": {"300 K": 120, "600 K": 120, "900 K": 120}, "c": {"300 K": 47, "600 K": 47, "900 K": 49}}, "undoped_carriers_of_each_sign_per_cm3": {"300 K": 4.6e+20, "600 K": 4.8e+20, "900 K": 5.1e+20}, "fermi_level_above_the_conduction_band_bottom_eV": {"300 K": [0.24, 0.24, 0.26, 0.42], "600 K": [0.23, 0.23, 0.25, 0.41], "900 K": [0.22, 0.22, 0.24, 0.4]}, "conductivity_mass_in_electron_masses": {"300 K": [0.32, 0.33, 0.33, 0.41], "600 K": [0.34, 0.34, 0.35, 0.42], "900 K": [0.36, 0.36, 0.37, 0.44]}, "seebeck_mass_in_electron_masses": {"300 K": [0.84, 0.84, 0.85, 0.9], "600 K": [0.86, 0.86, 0.86, 0.92], "900 K": [0.88, 0.88, 0.89, 0.93]}, "highest_power_factor_over_relaxation_time_1e10_W_per_m_K2_s": {"300 K": 1.5, "600 K": 5.8, "900 K": 12}, "doping_at_that_power_factor_per_cm3": {"300 K": 1e+21, "600 K": 1e+21, "900 K": 1e+21}, "seebeck_coefficient_at_that_power_factor_microvolt_per_K": {"300 K": -11, "600 K": -21, "900 K": -31}, "overlap_of_these_bands_eV": 1.08}, "ground_state": {"method": "r²SCAN", "program": "our DFT code", "energy_above_hull_meV_per_atom": 0, "magnetic_order_without_4f_moments": "none"}, "notes_on_the_results": {"notes": ["The bands are r²SCAN's, corrected by a fit to HSE06's own levels at 58 k-points. Near the edges the fit misses a point that is left out of it by about 1 meV, on average.", "The bands have an overlap of 1.08 eV, against an overlap of 0.97 eV in r²SCAN. A narrow gap or an overlap can change much with the method, and these results with it. The 4f electrons of Tm are held in the core. That leaves out their moments, which would scatter the carriers, and their levels, which may lie in the gap and trap them.", "Within 0.3 eV of their bottom, the conduction bands have minima at M (3 valleys). Valleys with a barrier of under 15 meV between them count as one.", "These bands leave out spin–orbit coupling, which our DFT code can't give with the PAW files that we made to hold 4f in the core. It would change the coefficient wherever it splits or moves a band's edge. In VASP's r²SCAN, the bands have an overlap of 0.96 eV with it, and an overlap of 0.97 eV without.", "BoltzTraP2 interpolated the bands from 665 k-points that symmetry leaves distinct, and misses further points in and around the overlap by about 3 meV.", "If the real crystal has a gap, even HSE06 may leave it too narrow or closed, since the structure was relaxed without one, which can move the bonds that set it.", "The undoped crystal's own electrons and holes change the coefficient by 10 μV/K or more up to 10²¹ per cm³ at 300 K, up to 10²¹ at 600 K and up to 10²¹ at 900 K, and the second set's often at heavier doping and lower temperature too. Those values hang on the overlap, and on giving electrons and holes the same relaxation time.", "The undoped values hang on the overlap, and the coefficient above all on the assumption that electrons and holes have the same relaxation time. At 300, 600 and 900 K the two sets disagree even in its sign, so the bands alone don't settle it.", "The highest power factor is sought among the dopings of 10¹⁷ to 10²¹ per cm³ that give the coefficient the carriers' own sign, and leave the Fermi level within 0.5 eV of the overlap. At 300, 600 and 900 K it is still rising at one of those limits. At 300, 600 and 900 K its coefficient is under 100 μV/K in size, so the carriers' own conduction of heat would leave a poor thermoelectric.", "The remaining notes are on the crystal's structure and ground state.", "Only estimates put some other structures of this formula higher, so one may still be lower. They rest partly on a stored DFT result in VASP's r²SCAN, shifted by a fit to the scale of our DFT code's r²SCAN, and partly on structures that a learned potential relaxed, and DFT didn't."]}, "run_times": {"this_property": ["Our DFT code, r²SCAN single point with band energies, 7 runs (6 atoms, 486 k-points): from 10 s (bands at 7 k-points) to 23 s (bands at 246 k-points) on 4 vCPUs (AMD EPYC), summing to 1.9 min.", "Gaussian-process model of a hybrid's correction to the bands, 3 runs: 1 to 2 s each on 4 vCPUs (Intel Xeon), summing to 4 s.", "Our DFT code, HSE06 single point with band energies, 2 runs (6 atoms, 75 k-points, light settings): 2.1 min (bands at 20 k-points) and 2.5 min (bands at 28 k-points) on 16 vCPUs (AMD EPYC).", "BoltzTraP2, band interpolation and Boltzmann transport (6 atoms, 11 bands, 665 irreducible k-points): 24 s on 4 vCPUs (Intel Xeon).", "BoltzTraP2, band interpolation and search for valleys (6 atoms, 11 bands, 665 irreducible k-points): 20 s on 4 vCPUs (Intel Xeon).", "Together these used 84 vCPU-minutes."]}}